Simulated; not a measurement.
{"formula": "Ni5RhIn3Sn3", "space_group": "Pmm2", "property": "Bader charges", "method": {"name": "r²SCAN, with Bader's analysis of the density", "program": "our DFT code", "known_error": "In our tests on over 100 crystals, our DFT code's and VASP's mean charges of an element differed by 0.01 e in the median, and by about 0.3 e at most, in perchlorates, where our DFT code's match a calculation with all the electrons."}, "notes": ["Sites are numbered by element in the order of the structure's list, and are given only where an element's atoms differ by 0.05 e or more.", "A Bader charge is not an oxidation state: in a salt it's usually smaller, and in an alloy it also counts how the atoms share the space.", "Our own script averages the atoms' charges, and gives any maximum of the density on a bond between two like atoms of a non-metal or metalloid to those atoms.", "Electrons between the atoms, as in an electride, count as an atom's unless the density has a maximum there.", "The values leave out spin–orbit coupling."], "structure": {"cell": {"a": 4.387, "b": 5.227, "c": 9.126}, "sites": [["Ni", "1a", 0, 0, 0], ["Ni", "2g", 0, 0.2473, 0.2437], ["Ni", "2g", 0, 0.2486, 0.7564], ["Rh", "1b", 0, 0.5, 0.5017], ["In", "1c", 0.5, 0, 0.1644], ["In", "1c", 0.5, 0, 0.8375], ["In", "1d", 0.5, 0.5, 0.3245], ["Sn", "1a", 0, 0, 0.4971], ["Sn", "1b", 0, 0.5, 0.002], ["Sn", "1d", 0.5, 0.5, 0.6729]], "relaxed_in": "r²SCAN", "starting_structure": "a calculated one, made by putting other elements into a structure from the Materials Project or the Crystallography Open Database and relaxing it with the learned potential PET-OMat"}, "values": {"mean_charges_e": {"Ni": -0.32, "Rh": -0.8, "In": 0.37, "Sn": 0.43}, "charges_of_unlike_sites_e": {"Ni1": -0.35, "Ni2": -0.33, "Ni3": -0.3, "In1": 0.32, "In2": 0.35, "In3": 0.43, "Sn1": 0.53, "Sn2": 0.43, "Sn3": 0.34}, "mean_basin_volumes_Å3": {"Ni": 13.3, "Rh": 18.3, "In": 19.4, "Sn": 22.1}}, "ground_state": {"method": "r²SCAN", "program": "our DFT code", "energy_above_hull_meV_per_atom": 34, "magnetic_order": "none"}, "run_times": {"this_property": ["Our DFT code, r²SCAN single point with Bader charges (12 atoms, 432 k-points): 24 s on 16 vCPUs (AMD EPYC)."]}}